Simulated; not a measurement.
{"material": "amorphous Si₀.₈La₀.₂O₁.₃₈N₀.₃₅ on GaN", "family": "amorphous insulators on GaN and silicon carbide", "design": {"channel": "GaN", "host": "Si", "guest": "La", "share": 0.2, "nitrogen": 0.2}, "what": "one periodic stack of amorphous Si₀.₈La₀.₂O₁.₃₈N₀.₃₅ and GaN(0001), with two interfaces", "formula": "Ga120La9H18N137O69Si36", "method": "Quenched from the melt with the learned potential PET-MAD, and partly relaxed in r²SCAN with the channel's inner planes held. The barriers use this stack's line-up, HSE06 edges for the channel, and dielectric-dependent PBE0 edges for the vibrating glass. The channel is two mirrored halves, whose backs are capped with hydrogen and face each other across a gap.", "check_against_measurements": {"summary": "Barriers for holes were compared with 18 photoemission values from three groups, mostly of simple oxides on GaN. A change of insulator within one group's values was 0.63 eV off, against 1.03 eV for predicting no change, but among the metal oxides alone it was hardly better than predicting no change. Barriers for electrons failed the same check (1.6 eV off, no better than no change), and oxynitrides, the interface's own dipole and the other properties are unchecked.", "properties": {"barrier for holes": {"bar": "missed, with an error in a change of 0.63 eV, where 0.5 was allowed and predicting no change gives 1.03", "least_change_taken_as_resolved": "0.65 eV"}}, "failed": {"barrier for electrons": "an error in a change of 1.63 eV, against a bar of 0.50 and 1.60 for predicting no change"}}, "known_limit": "Against 12 measured cases on GaN and SiC, ten of this method's conduction edges were within about 0.8 eV, as often high as low. MgO's was about 3 eV too low, and that of an oxide of Al and Ti 1.5 eV too high. So a change in the barrier for electrons between insulators was no better than predicting none.", "caveats": ["By our own rule, a cell is partly crystallised if its cations' strongest Bragg peak is over half a perfect crystal's. Glassy ones have 0.15 to 0.4 of it, and some lie between.", "The hybrid's gaps of these glasses can miss those of real films by about 2 eV either way. Silica's is 9.9 eV against a measured 8.9 (Afanas'ev and Stesmans, 2000), and MgO's barriers on GaN are 2.3 eV for holes and 0.1 for electrons, against a measured 1.2 and 2.8 (Supardan and colleagues, 2019)."], "against_photoemission": "This very pair wasn't compared. In the check's SiO₂ on GaN, the barrier for holes is within 0.1 eV of the median of 2 series of measurements (whose values span 1.2 eV). Nitrogen moves the valence edge, and this design may miss by another amount.", "quench_ps": 13.8, "partly_crystallised": false, "strongest_bragg_peak_of_the_cations": 0.245, "barriers_ev": {"electrons": 2.633, "holes": 0.753}, "r2scan_gap_at_one_k_point_ev": 1.717, "largest_force_left_ev_angstrom": 0.103, "structure_from_learned_potential": {"lattice_angstrom": [[9.567, 5.524, 0.0], [-9.567, 5.524, 0.0], [0.0, 0.0, 48.286]], "sites_fractional": [["Ga", 0.0092, 0.5155, 0.5794], ["Ga", 0.1574, 0.8207, 0.5822], ["Ga", 0.9896, 0.9939, 0.5797], ["Ga", 0.1654, 0.3307, 0.5735], ["Ga", 0.3427, 0.6711, 0.5767], ["Ga", 0.3239, 0.1583, 0.5818], ["Ga", 0.4906, 0.4958, 0.585], ["Ga", 0.6538, 0.8285, 0.5814], ["Ga", 0.499, 0.006, 0.5809], ["Ga", 0.6685, 0.3352, 0.5758], ["Ga", 0.8294, 0.6678, 0.5885], ["Ga", 0.8339, 0.1633, 0.5794], ["N", 0.1787, 0.6703, 0.5644], ["N", 0.3249, 0.9934, 0.5687], ["N", 0.1603, 0.1619, 0.5664], ["N", 0.3317, 0.4944, 0.5659], ["N", 0.503, 0.847, 0.5656], ["N", 0.496, 0.3288, 0.5697], ["N", 0.6621, 0.6613, 0.5709], ["N", 0.8292, 0.9988, 0.566], ["N", 0.671, 0.1697, 0.5674], ["N", 0.8336, 0.504, 0.5688], ["N", 0.9936, 0.8267, 0.5687], ["N", 0.9993, 0.3383, 0.5692], ["Ga", 0.1689, 0.6684, 0.5255], ["Ga", 0.3315, 0.9979, 0.5279], ["Ga", 0.1657, 0.1639, 0.5261], ["Ga", 0.3352, 0.5007, 0.5258], ["Ga", 0.5018, 0.8362, 0.5263], ["Ga", 0.4978, 0.3332, 0.5277], ["Ga", 0.6673, 0.666, 0.5293], ["Ga", 0.8328, 0.9991, 0.5266], ["Ga", 0.6666, 0.1655, 0.5265], ["Ga", 0.8341, 0.503, 0.5274], ["Ga", 0.9987, 0.8312, 0.5282], ["Ga", 0.9985, 0.3342, 0.5265], ["N", 0.0, 0.5, 0.514], ["N", 0.1667, 0.8333, 0.514], ["N", 0.0, 0.0, 0.514], ["N", 0.1667, 0.3333, 0.514], ["N", 0.3333, 0.6667, 0.514], ["N", 0.3333, 0.1667, 0.514], ["N", 0.5, 0.5, 0.514], ["N", 0.6667, 0.8333, 0.514], ["N", 0.5, 0.0, 0.514], ["N", 0.6667, 0.3333, 0.514], ["N", 0.8333, 0.6667, 0.514], ["N", 0.8333, 0.1667, 0.514], ["Ga", 0.0, 0.5, 0.4735], ["Ga", 0.1667, 0.8333, 0.4735], ["Ga", 0.0, 0.0, 0.4735], ["Ga", 0.1667, 0.3333, 0.4735], ["Ga", 0.3333, 0.6667, 0.4735], ["Ga", 0.3333, 0.1667, 0.4735], ["Ga", 0.5, 0.5, 0.4735], ["Ga", 0.6667, 0.8333, 0.4735], ["Ga", 0.5, 0.0, 0.4735], ["Ga", 0.6667, 0.3333, 0.4735], ["Ga", 0.8333, 0.6667, 0.4735], ["Ga", 0.8333, 0.1667, 0.4735], ["N", 0.1667, 0.6667, 0.4602], ["N", 0.3333, 1.0, 0.4602], ["N", 0.1667, 0.1667, 0.4602], ["N", 0.3333, 0.5, 0.4602], ["N", 0.5, 0.8333, 0.4602], ["N", 0.5, 0.3333, 0.4602], ["N", 0.6667, 0.6667, 0.4602], ["N", 0.8333, 1.0, 0.4602], ["N", 0.6667, 0.1667, 0.4602], ["N", 0.8333, 0.5, 0.4602], ["N", 0.0, 0.8333, 0.4602], ["N", 1.0, 0.3333, 0.4602], ["Ga", 0.1667, 0.6667, 0.4197], ["Ga", 0.3333, 1.0, 0.4197], ["Ga", 0.1667, 0.1667, 0.4197], ["Ga", 0.3333, 0.5, 0.4197], ["Ga", 0.5, 0.8333, 0.4197], ["Ga", 0.5, 0.3333, 0.4197], ["Ga", 0.6667, 0.6667, 0.4197], ["Ga", 0.8333, 1.0, 0.4197], ["Ga", 0.6667, 0.1667, 0.4197], ["Ga", 0.8333, 0.5, 0.4197], ["Ga", 0.0, 0.8333, 0.4197], ["Ga", 1.0, 0.3333, 0.4197], ["N", 0.0, 0.5, 0.4065], ["N", 0.1667, 0.8333, 0.4065], ["N", 0.0, 0.0, 0.4065], ["N", 0.1667, 0.3333, 0.4065], ["N", 0.3333, 0.6667, 0.4065], ["N", 0.3333, 0.1667, 0.4065], ["N", 0.5, 0.5, 0.4065], ["N", 0.6667, 0.8333, 0.4065], ["N", 0.5, 0.0, 0.4065], ["N", 0.6667, 0.3333, 0.4065], ["N", 0.8333, 0.6667, 0.4065], ["N", 0.8333, 0.1667, 0.4065], ["Ga", 0.0, 0.5, 0.3659], ["Ga", 0.1667, 0.8333, 0.3659], ["Ga", 0.0, 0.0, 0.3659], ["Ga", 0.1667, 0.3333, 0.3659], ["Ga", 0.3333, 0.6667, 0.3659], ["Ga", 0.3333, 0.1667, 0.3659], ["Ga", 0.5, 0.5, 0.3659], ["Ga", 0.6667, 0.8333, 0.3659], ["Ga", 0.5, 0.0, 0.3659], ["Ga", 0.6667, 0.3333, 0.3659], ["Ga", 0.8333, 0.6667, 0.3659], ["Ga", 0.8333, 0.1667, 0.3659], ["N", 0.1667, 0.6667, 0.3527], ["N", 0.3333, 1.0, 0.3527], ["N", 0.1667, 0.1667, 0.3527], ["N", 0.3333, 0.5, 0.3527], ["N", 0.5, 0.8333, 0.3527], ["N", 0.5, 0.3333, 0.3527], ["N", 0.6667, 0.6667, 0.3527], ["N", 0.8333, 1.0, 0.3527], ["N", 0.6667, 0.1667, 0.3527], ["N", 0.8333, 0.5, 0.3527], ["N", 0.0, 0.8333, 0.3527], ["N", 1.0, 0.3333, 0.3527], ["H", 0.3333, 1.0, 0.3315], ["H", 0.1667, 0.1667, 0.3315], ["H", 0.3333, 0.5, 0.3315], ["H", 0.5, 0.8333, 0.3315], ["H", 0.6667, 0.6667, 0.3315], ["H", 0.6667, 0.1667, 0.3315], ["H", 0.8333, 0.5, 0.3315], ["H", 0.0, 0.8333, 0.3315], ["H", 1.0, 0.3333, 0.3315], ["Ga", 0.0052, 0.5051, 0.9994], ["Ga", 0.1759, 0.8369, 0.0024], ["Ga", 0.0037, 0.9987, 0.9981], ["Ga", 0.1494, 0.318, 0.9995], ["Ga", 0.3351, 0.6653, 0.0009], ["Ga", 0.3331, 0.1652, 0.9991], ["Ga", 0.4954, 0.4954, 0.0009], ["Ga", 0.6679, 0.8335, 0.999], ["Ga", 0.5239, 0.0102, 0.9994], ["Ga", 0.6628, 0.33, 0.0014], ["Ga", 0.833, 0.6648, 0.0049], ["Ga", 0.8182, 0.1585, 0.9991], ["N", 0.1683, 0.6655, 0.0147], ["N", 0.3464, 0.0049, 0.0123], ["N", 0.1655, 0.1619, 0.0134], ["N", 0.3238, 0.4904, 0.0117], ["N", 0.5024, 0.8311, 0.0132], ["N", 0.4957, 0.3306, 0.0139], ["N", 0.6663, 0.6664, 0.0131], ["N", 0.8378, 0.9977, 0.0121], ["N", 0.6693, 0.177, 0.0173], ["N", 0.8355, 0.4999, 0.0125], ["N", 0.002, 0.8317, 0.0132], ["N", 0.9903, 0.332, 0.0122], ["Ga", 0.1667, 0.666, 0.0544], ["Ga", 0.3372, 0.0023, 0.0532], ["Ga", 0.1668, 0.166, 0.0536], ["Ga", 0.3314, 0.4982, 0.0532], ["Ga", 0.5005, 0.8337, 0.0536], ["Ga", 0.4991, 0.3321, 0.0539], ["Ga", 0.6657, 0.6673, 0.0542], ["Ga", 0.8344, 0.0001, 0.0529], ["Ga", 0.667, 0.1675, 0.0555], ["Ga", 0.8337, 0.4983, 0.0541], ["Ga", 0.0012, 0.8347, 0.0543], ["Ga", 0.9979, 0.3328, 0.0531], ["N", 0.0, 0.5, 0.067], ["N", 0.1667, 0.8333, 0.067], ["N", 0.0, 0.0, 0.067], ["N", 0.1667, 0.3333, 0.067], ["N", 0.3333, 0.6667, 0.067], ["N", 0.3333, 0.1667, 0.067], ["N", 0.5, 0.5, 0.067], ["N", 0.6667, 0.8333, 0.067], ["N", 0.5, 0.0, 0.067], ["N", 0.6667, 0.3333, 0.067], ["N", 0.8333, 0.6667, 0.067], ["N", 0.8333, 0.1667, 0.067], ["Ga", 0.0, 0.5, 0.1076], ["Ga", 0.1667, 0.8333, 0.1076], ["Ga", 0.0, 0.0, 0.1076], ["Ga", 0.1667, 0.3333, 0.1076], ["Ga", 0.3333, 0.6667, 0.1076], ["Ga", 0.3333, 0.1667, 0.1076], ["Ga", 0.5, 0.5, 0.1076], ["Ga", 0.6667, 0.8333, 0.1076], ["Ga", 0.5, 0.0, 0.1076], ["Ga", 0.6667, 0.3333, 0.1076], ["Ga", 0.8333, 0.6667, 0.1076], ["Ga", 0.8333, 0.1667, 0.1076], ["N", 0.1667, 0.6667, 0.1208], ["N", 0.3333, 1.0, 0.1208], ["N", 0.1667, 0.1667, 0.1208], ["N", 0.3333, 0.5, 0.1208], ["N", 0.5, 0.8333, 0.1208], ["N", 0.5, 0.3333, 0.1208], ["N", 0.6667, 0.6667, 0.1208], ["N", 0.8333, 1.0, 0.1208], ["N", 0.6667, 0.1667, 0.1208], ["N", 0.8333, 0.5, 0.1208], ["N", 0.0, 0.8333, 0.1208], ["N", 1.0, 0.3333, 0.1208], ["Ga", 0.1667, 0.6667, 0.1614], ["Ga", 0.3333, 1.0, 0.1614], ["Ga", 0.1667, 0.1667, 0.1614], ["Ga", 0.3333, 0.5, 0.1614], ["Ga", 0.5, 0.8333, 0.1614], ["Ga", 0.5, 0.3333, 0.1614], ["Ga", 0.6667, 0.6667, 0.1614], ["Ga", 0.8333, 1.0, 0.1614], ["Ga", 0.6667, 0.1667, 0.1614], ["Ga", 0.8333, 0.5, 0.1614], ["Ga", 0.0, 0.8333, 0.1614], ["Ga", 1.0, 0.3333, 0.1614], ["N", 0.0, 0.5, 0.1746], ["N", 0.1667, 0.8333, 0.1746], ["N", 0.0, 0.0, 0.1746], ["N", 0.1667, 0.3333, 0.1746], ["N", 0.3333, 0.6667, 0.1746], ["N", 0.3333, 0.1667, 0.1746], ["N", 0.5, 0.5, 0.1746], ["N", 0.6667, 0.8333, 0.1746], ["N", 0.5, 0.0, 0.1746], ["N", 0.6667, 0.3333, 0.1746], ["N", 0.8333, 0.6667, 0.1746], ["N", 0.8333, 0.1667, 0.1746], ["Ga", 0.0, 0.5, 0.2151], ["Ga", 0.1667, 0.8333, 0.2151], ["Ga", 0.0, 0.0, 0.2151], ["Ga", 0.1667, 0.3333, 0.2151], ["Ga", 0.3333, 0.6667, 0.2151], ["Ga", 0.3333, 0.1667, 0.2151], ["Ga", 0.5, 0.5, 0.2151], ["Ga", 0.6667, 0.8333, 0.2151], ["Ga", 0.5, 0.0, 0.2151], ["Ga", 0.6667, 0.3333, 0.2151], ["Ga", 0.8333, 0.6667, 0.2151], ["Ga", 0.8333, 0.1667, 0.2151], ["N", 0.1667, 0.6667, 0.2284], ["N", 0.3333, 1.0, 0.2284], ["N", 0.1667, 0.1667, 0.2284], ["N", 0.3333, 0.5, 0.2284], ["N", 0.5, 0.8333, 0.2284], ["N", 0.5, 0.3333, 0.2284], ["N", 0.6667, 0.6667, 0.2284], ["N", 0.8333, 1.0, 0.2284], ["N", 0.6667, 0.1667, 0.2284], ["N", 0.8333, 0.5, 0.2284], ["N", 0.0, 0.8333, 0.2284], ["N", 1.0, 0.3333, 0.2284], ["H", 0.3333, 1.0, 0.2495], ["H", 0.1667, 0.1667, 0.2495], ["H", 0.3333, 0.5, 0.2495], ["H", 0.5, 0.8333, 0.2495], ["H", 0.6667, 0.6667, 0.2495], ["H", 0.6667, 0.1667, 0.2495], ["H", 0.8333, 0.5, 0.2495], ["H", 0.0, 0.8333, 0.2495], ["H", 1.0, 0.3333, 0.2495], ["N", 0.434, 0.593, 0.7575], ["O", 0.1191, 0.0213, 0.6652], ["La", 0.1558, 0.1328, 0.7522], ["O", 0.8944, 0.5401, 0.8021], ["Si", 0.7743, 0.6945, 0.8637], ["Si", 0.6162, 0.4443, 0.9492], ["O", 0.045, 0.5531, 0.9601], ["O", 0.6674, 0.0431, 0.7682], ["O", 0.6888, 0.3438, 0.7732], ["O", 0.797, 0.9924, 0.6642], ["Si", 0.1371, 0.5525, 0.6577], ["Si", 0.3794, 0.0269, 0.8524], ["N", 0.883, 0.2528, 0.6753], ["Si", 0.9958, 0.1874, 0.9354], ["Si", 0.7445, 0.0872, 0.6812], ["O", 0.5377, 0.1472, 0.8425], ["Si", 0.8567, 0.4495, 0.7727], ["Si", 0.6843, 0.9706, 0.9468], ["N", 0.4229, 0.3269, 0.7643], ["Si", 0.5902, 0.4368, 0.8897], ["O", 0.2836, 0.0961, 0.8568], ["Si", 0.0127, 0.7011, 0.6345], ["Si", 0.4337, 0.6034, 0.6356], ["N", 0.1663, 0.9402, 0.7742], ["Si", 0.5712, 0.7851, 0.8434], ["Si", 0.367, 0.4319, 0.7752], ["O", 0.9912, 0.3095, 0.7289], ["N", 0.9796, 0.0022, 0.6191], ["O", 0.6734, 0.3495, 0.8812], ["Si", 0.5267, 0.4954, 0.8343], ["Si", 0.3873, 0.2931, 0.6389], ["O", 0.2943, 0.1541, 0.9614], ["O", 0.122, 0.4783, 0.6884], ["O", 0.5274, 0.2802, 0.6476], ["O", 0.8922, 0.0461, 0.756], ["O", 0.397, 0.6813, 0.8409], ["O", 0.1652, 0.5567, 0.7458], ["Si", 0.5542, 0.9609, 0.8905], ["La", 0.8238, 0.7896, 0.9266], ["O", 0.1948, 0.8306, 0.9652], ["O", 0.2912, 0.5914, 0.6482], ["O", 0.7534, 0.3055, 0.6315], ["La", 0.4261, 0.9902, 0.777], ["O", 0.5635, 0.6843, 0.6552], ["Si", 0.1974, 0.1547, 0.6859], ["O", 0.6761, 0.8255, 0.9592], ["O", 0.5676, 0.6051, 0.7073], ["O", 0.7091, 0.6396, 0.7523], ["N", 0.9113, 0.5588, 0.7461], ["O", 0.1317, 0.8719, 0.6237], ["N", 0.6378, 0.6715, 0.842], ["O", 0.8409, 0.0409, 0.9316], ["O", 0.627, 0.4348, 0.8223], ["O", 0.2861, 0.6494, 0.7935], ["O", 0.6449, 0.4115, 0.7246], ["Si", 0.1651, 0.0574, 0.9421], ["Si", 0.7763, 0.5702, 0.7317], ["La", 0.8412, 0.1039, 0.8022], ["N", 0.3922, 0.4728, 0.8121], ["Si", 0.8353, 0.999, 0.6315], ["O", 0.5323, 0.3753, 0.92], ["Si", 0.0253, 0.3138, 0.6966], ["O", 0.4777, 0.4131, 0.8647], ["La", 0.0878, 0.7016, 0.7156], ["O", 0.868, 0.1644, 0.6205], ["O", 0.1354, 0.4729, 0.8298], ["O", 0.6464, 0.8305, 0.7392], ["O", 0.1036, 0.1389, 0.9209], ["O", 0.0417, 0.0657, 0.8065], ["O", 0.851, 0.6099, 0.8488], ["Si", 0.1981, 0.6976, 0.9531], ["O", 0.1123, 0.7999, 0.8782], ["O", 0.6949, 0.9016, 0.6157], ["Si", 0.9931, 0.372, 0.8499], ["N", 0.1872, 0.3533, 0.7715], ["N", 0.0768, 0.6637, 0.6637], ["O", 0.6825, 0.118, 0.8811], ["O", 0.3207, 0.2876, 0.6692], ["La", 0.0703, 0.0602, 0.8618], ["O", 0.5824, 0.8484, 0.8745], ["Si", 0.7872, 0.4739, 0.8281], ["N", 0.817, 0.3354, 0.8385], ["Si", 0.5927, 0.1788, 0.6408], ["O", 0.7787, 0.5809, 0.9466], ["N", 0.6717, 0.0652, 0.9715], ["O", 0.4494, 0.6831, 0.6067], ["Si", 0.3003, 0.5575, 0.8191], ["N", 0.8467, 0.6614, 0.628], ["O", 0.0216, 0.9533, 0.96], ["La", 0.1196, 0.708, 0.8376], ["O", 0.8557, 0.6598, 0.7039], ["O", 0.0349, 0.8568, 0.8286], ["O", 0.6492, 0.9119, 0.8221], ["O", 0.7291, 0.0579, 0.7134], ["O", 0.0417, 0.2209, 0.9675], ["O", 0.4875, 0.1452, 0.7443], ["Si", 0.2321, 0.8642, 0.9013], ["N", 0.4369, 0.4519, 0.6239], ["Si", 0.082, 0.9457, 0.8011], ["Si", 0.7364, 0.9956, 0.7438], ["O", 0.1983, 0.9713, 0.9186], ["O", 0.5214, 0.4969, 0.9641], ["O", 0.9796, 0.2208, 0.85], ["O", 0.0217, 0.484, 0.8741], ["Si", 0.3228, 0.6577, 0.7598], ["O", 0.9442, 0.3642, 0.7769], ["O", 0.8728, 0.854, 0.8744], ["O", 0.9827, 0.3087, 0.9204], ["O", 0.326, 0.9155, 0.8273], ["Si", 0.5534, 0.3077, 0.751], ["N", 0.7111, 0.605, 0.8932], ["O", 0.3552, 0.8042, 0.747], ["O", 0.6448, 0.3281, 0.9635], ["O", 0.2019, 0.7234, 0.9193], ["N", 0.2779, 0.1532, 0.6196], ["O", 0.0932, 0.2139, 0.6946], ["Si", 0.1276, 0.0154, 0.6321], ["O", 0.038, 0.4263, 0.6351], ["O", 0.5686, 0.9329, 0.9226], ["N", 0.3942, 0.9493, 0.8839], ["O", 0.0669, 0.643, 0.6085], ["O", 0.3226, 0.6742, 0.963], ["O", 0.5118, 0.0728, 0.6164], ["La", 0.9204, 0.4682, 0.9167], ["Si", 0.8885, 0.294, 0.6414], ["Si", 0.0769, 0.3929, 0.7565], ["O", 0.6145, 0.0943, 0.6664], ["Si", 0.6774, 0.233, 0.8609], ["O", 0.234, 0.0953, 0.7122], ["Si", 0.5865, 0.6645, 0.7378], ["La", 0.6699, 0.5736, 0.6691]]}, "structure_after_r2scan": {"lattice_angstrom": [[9.567, 5.524, 0.0], [-9.567, 5.524, 0.0], [0.0, 0.0, 48.286]], "sites_fractional": [["Ga", 0.0127, 0.5185, 0.5799], ["Ga", 0.1603, 0.822, 0.5824], ["Ga", 0.9929, 0.9956, 0.5807], ["Ga", 0.1691, 0.3326, 0.5747], ["Ga", 0.3435, 0.6721, 0.5777], ["Ga", 0.3269, 0.1598, 0.5817], ["Ga", 0.4951, 0.4975, 0.5846], ["Ga", 0.6601, 0.8335, 0.5813], ["Ga", 0.5005, 0.0053, 0.5811], ["Ga", 0.672, 0.3355, 0.5769], ["Ga", 0.8337, 0.6698, 0.589], ["Ga", 0.837, 0.1654, 0.5801], ["N", 0.181, 0.6714, 0.5641], ["N", 0.3277, 0.9947, 0.5685], ["N", 0.1625, 0.1633, 0.5664], ["N", 0.3352, 0.4973, 0.5663], ["N", 0.5056, 0.8462, 0.5659], ["N", 0.4998, 0.3303, 0.5695], ["N", 0.6652, 0.6645, 0.571], ["N", 0.8338, 0.0021, 0.5662], ["N", 0.6734, 0.1698, 0.5676], ["N", 0.8364, 0.5047, 0.569], ["N", 0.9969, 0.8292, 0.5688], ["N", 0.0023, 0.3402, 0.5694], ["Ga", 0.1691, 0.6685, 0.5256], ["Ga", 0.3315, 0.9978, 0.528], ["Ga", 0.1656, 0.1642, 0.5264], ["Ga", 0.3352, 0.5011, 0.5263], ["Ga", 0.5017, 0.8359, 0.5266], ["Ga", 0.4987, 0.3333, 0.5278], ["Ga", 0.6678, 0.6664, 0.5294], ["Ga", 0.8335, 0.9996, 0.5268], ["Ga", 0.667, 0.1657, 0.5268], ["Ga", 0.8344, 0.5031, 0.5278], ["Ga", 0.999, 0.8316, 0.5285], ["Ga", 0.9992, 0.3346, 0.5271], ["N", 0.0, 0.5, 0.514], ["N", 0.1667, 0.8333, 0.514], ["N", 0.0, 0.0, 0.514], ["N", 0.1667, 0.3333, 0.514], ["N", 0.3333, 0.6667, 0.514], ["N", 0.3333, 0.1667, 0.514], ["N", 0.5, 0.5, 0.514], ["N", 0.6667, 0.8333, 0.514], ["N", 0.5, 0.0, 0.514], ["N", 0.6667, 0.3333, 0.514], ["N", 0.8333, 0.6667, 0.514], ["N", 0.8333, 0.1667, 0.514], ["Ga", 0.0, 0.5, 0.4735], ["Ga", 0.1667, 0.8333, 0.4735], ["Ga", 0.0, 0.0, 0.4735], ["Ga", 0.1667, 0.3333, 0.4735], ["Ga", 0.3333, 0.6667, 0.4735], ["Ga", 0.3333, 0.1667, 0.4735], ["Ga", 0.5, 0.5, 0.4735], ["Ga", 0.6667, 0.8333, 0.4735], ["Ga", 0.5, 0.0, 0.4735], ["Ga", 0.6667, 0.3333, 0.4735], ["Ga", 0.8333, 0.6667, 0.4735], ["Ga", 0.8333, 0.1667, 0.4735], ["N", 0.1667, 0.6667, 0.4602], ["N", 0.3333, 1.0, 0.4602], ["N", 0.1667, 0.1667, 0.4602], ["N", 0.3333, 0.5, 0.4602], ["N", 0.5, 0.8333, 0.4602], ["N", 0.5, 0.3333, 0.4602], ["N", 0.6667, 0.6667, 0.4602], ["N", 0.8333, 1.0, 0.4602], ["N", 0.6667, 0.1667, 0.4602], ["N", 0.8333, 0.5, 0.4602], ["N", 0.0, 0.8333, 0.4602], ["N", 1.0, 0.3333, 0.4602], ["Ga", 0.1667, 0.6667, 0.4197], ["Ga", 0.3333, 1.0, 0.4197], ["Ga", 0.1667, 0.1667, 0.4197], ["Ga", 0.3333, 0.5, 0.4197], ["Ga", 0.5, 0.8333, 0.4197], ["Ga", 0.5, 0.3333, 0.4197], ["Ga", 0.6667, 0.6667, 0.4197], ["Ga", 0.8333, 1.0, 0.4197], ["Ga", 0.6667, 0.1667, 0.4197], ["Ga", 0.8333, 0.5, 0.4197], ["Ga", 0.0, 0.8333, 0.4197], ["Ga", 1.0, 0.3333, 0.4197], ["N", 0.0, 0.5, 0.4065], ["N", 0.1667, 0.8333, 0.4065], ["N", 0.0, 0.0, 0.4065], ["N", 0.1667, 0.3333, 0.4065], ["N", 0.3333, 0.6667, 0.4065], ["N", 0.3333, 0.1667, 0.4065], ["N", 0.5, 0.5, 0.4065], ["N", 0.6667, 0.8333, 0.4065], ["N", 0.5, 0.0, 0.4065], ["N", 0.6667, 0.3333, 0.4065], ["N", 0.8333, 0.6667, 0.4065], ["N", 0.8333, 0.1667, 0.4065], ["Ga", 0.0, 0.5, 0.3659], ["Ga", 0.1667, 0.8333, 0.3659], ["Ga", 0.0, 0.0, 0.3659], ["Ga", 0.1667, 0.3333, 0.3659], ["Ga", 0.3333, 0.6667, 0.3659], ["Ga", 0.3333, 0.1667, 0.3659], ["Ga", 0.5, 0.5, 0.3659], ["Ga", 0.6667, 0.8333, 0.3659], ["Ga", 0.5, 0.0, 0.3659], ["Ga", 0.6667, 0.3333, 0.3659], ["Ga", 0.8333, 0.6667, 0.3659], ["Ga", 0.8333, 0.1667, 0.3659], ["N", 0.1667, 0.6667, 0.3527], ["N", 0.3333, 1.0, 0.3527], ["N", 0.1667, 0.1667, 0.3527], ["N", 0.3333, 0.5, 0.3527], ["N", 0.5, 0.8333, 0.3527], ["N", 0.5, 0.3333, 0.3527], ["N", 0.6667, 0.6667, 0.3527], ["N", 0.8333, 1.0, 0.3527], ["N", 0.6667, 0.1667, 0.3527], ["N", 0.8333, 0.5, 0.3527], ["N", 0.0, 0.8333, 0.3527], ["N", 1.0, 0.3333, 0.3527], ["H", 0.3333, 1.0, 0.3315], ["H", 0.1667, 0.1667, 0.3315], ["H", 0.3333, 0.5, 0.3315], ["H", 0.5, 0.8333, 0.3315], ["H", 0.6667, 0.6667, 0.3315], ["H", 0.6667, 0.1667, 0.3315], ["H", 0.8333, 0.5, 0.3315], ["H", 0.0, 0.8333, 0.3315], ["H", 1.0, 0.3333, 0.3315], ["Ga", 0.0025, 0.5049, 0.9997], ["Ga", 0.172, 0.8363, 0.0025], ["Ga", 0.0022, 0.9968, 0.9988], ["Ga", 0.1491, 0.3193, 0.9992], ["Ga", 0.334, 0.6659, 0.0015], ["Ga", 0.3323, 0.1659, 0.9988], ["Ga", 0.4912, 0.4956, 0.0024], ["Ga", 0.6668, 0.832, 0.9997], ["Ga", 0.5226, 0.0117, 0.9994], ["Ga", 0.6635, 0.3317, 0.0022], ["Ga", 0.8247, 0.6588, 0.9985], ["Ga", 0.8168, 0.1598, 0.9997], ["N", 0.1668, 0.6658, 0.0149], ["N", 0.3442, 0.0048, 0.0123], ["N", 0.1645, 0.1622, 0.0132], ["N", 0.3204, 0.4908, 0.0127], ["N", 0.5023, 0.8331, 0.0133], ["N", 0.4942, 0.33, 0.0144], ["N", 0.6641, 0.6651, 0.0132], ["N", 0.8367, 0.9986, 0.0123], ["N", 0.6674, 0.1767, 0.0177], ["N", 0.835, 0.5021, 0.0127], ["N", 0.9955, 0.8267, 0.0123], ["N", 0.9896, 0.3318, 0.0123], ["Ga", 0.1663, 0.6661, 0.0544], ["Ga", 0.3368, 0.0023, 0.053], ["Ga", 0.1667, 0.1661, 0.0534], ["Ga", 0.3307, 0.4982, 0.0535], ["Ga", 0.5007, 0.8341, 0.0536], ["Ga", 0.4988, 0.3317, 0.0541], ["Ga", 0.6671, 0.6673, 0.0537], ["Ga", 0.8344, 0.0001, 0.0531], ["Ga", 0.6666, 0.1677, 0.0558], ["Ga", 0.834, 0.5005, 0.0534], ["Ga", 0.9984, 0.8322, 0.0532], ["Ga", 0.9979, 0.3332, 0.0531], ["N", 0.0, 0.5, 0.067], ["N", 0.1667, 0.8333, 0.067], ["N", 0.0, 0.0, 0.067], ["N", 0.1667, 0.3333, 0.067], ["N", 0.3333, 0.6667, 0.067], ["N", 0.3333, 0.1667, 0.067], ["N", 0.5, 0.5, 0.067], ["N", 0.6667, 0.8333, 0.067], ["N", 0.5, 0.0, 0.067], ["N", 0.6667, 0.3333, 0.067], ["N", 0.8333, 0.6667, 0.067], ["N", 0.8333, 0.1667, 0.067], ["Ga", 0.0, 0.5, 0.1076], ["Ga", 0.1667, 0.8333, 0.1076], ["Ga", 0.0, 0.0, 0.1076], ["Ga", 0.1667, 0.3333, 0.1076], ["Ga", 0.3333, 0.6667, 0.1076], ["Ga", 0.3333, 0.1667, 0.1076], ["Ga", 0.5, 0.5, 0.1076], ["Ga", 0.6667, 0.8333, 0.1076], ["Ga", 0.5, 0.0, 0.1076], ["Ga", 0.6667, 0.3333, 0.1076], ["Ga", 0.8333, 0.6667, 0.1076], ["Ga", 0.8333, 0.1667, 0.1076], ["N", 0.1667, 0.6667, 0.1208], ["N", 0.3333, 1.0, 0.1208], ["N", 0.1667, 0.1667, 0.1208], ["N", 0.3333, 0.5, 0.1208], ["N", 0.5, 0.8333, 0.1208], ["N", 0.5, 0.3333, 0.1208], ["N", 0.6667, 0.6667, 0.1208], ["N", 0.8333, 1.0, 0.1208], ["N", 0.6667, 0.1667, 0.1208], ["N", 0.8333, 0.5, 0.1208], ["N", 0.0, 0.8333, 0.1208], ["N", 1.0, 0.3333, 0.1208], ["Ga", 0.1667, 0.6667, 0.1614], ["Ga", 0.3333, 1.0, 0.1614], ["Ga", 0.1667, 0.1667, 0.1614], ["Ga", 0.3333, 0.5, 0.1614], ["Ga", 0.5, 0.8333, 0.1614], ["Ga", 0.5, 0.3333, 0.1614], ["Ga", 0.6667, 0.6667, 0.1614], ["Ga", 0.8333, 1.0, 0.1614], ["Ga", 0.6667, 0.1667, 0.1614], ["Ga", 0.8333, 0.5, 0.1614], ["Ga", 0.0, 0.8333, 0.1614], ["Ga", 1.0, 0.3333, 0.1614], ["N", 0.0, 0.5, 0.1746], ["N", 0.1667, 0.8333, 0.1746], ["N", 0.0, 0.0, 0.1746], ["N", 0.1667, 0.3333, 0.1746], ["N", 0.3333, 0.6667, 0.1746], ["N", 0.3333, 0.1667, 0.1746], ["N", 0.5, 0.5, 0.1746], ["N", 0.6667, 0.8333, 0.1746], ["N", 0.5, 0.0, 0.1746], ["N", 0.6667, 0.3333, 0.1746], ["N", 0.8333, 0.6667, 0.1746], ["N", 0.8333, 0.1667, 0.1746], ["Ga", 0.0, 0.5, 0.2151], ["Ga", 0.1667, 0.8333, 0.2151], ["Ga", 0.0, 0.0, 0.2151], ["Ga", 0.1667, 0.3333, 0.2151], ["Ga", 0.3333, 0.6667, 0.2151], ["Ga", 0.3333, 0.1667, 0.2151], ["Ga", 0.5, 0.5, 0.2151], ["Ga", 0.6667, 0.8333, 0.2151], ["Ga", 0.5, 0.0, 0.2151], ["Ga", 0.6667, 0.3333, 0.2151], ["Ga", 0.8333, 0.6667, 0.2151], ["Ga", 0.8333, 0.1667, 0.2151], ["N", 0.1667, 0.6667, 0.2284], ["N", 0.3333, 1.0, 0.2284], ["N", 0.1667, 0.1667, 0.2284], ["N", 0.3333, 0.5, 0.2284], ["N", 0.5, 0.8333, 0.2284], ["N", 0.5, 0.3333, 0.2284], ["N", 0.6667, 0.6667, 0.2284], ["N", 0.8333, 1.0, 0.2284], ["N", 0.6667, 0.1667, 0.2284], ["N", 0.8333, 0.5, 0.2284], ["N", 0.0, 0.8333, 0.2284], ["N", 1.0, 0.3333, 0.2284], ["H", 0.3333, 1.0, 0.2495], ["H", 0.1667, 0.1667, 0.2495], ["H", 0.3333, 0.5, 0.2495], ["H", 0.5, 0.8333, 0.2495], ["H", 0.6667, 0.6667, 0.2495], ["H", 0.6667, 0.1667, 0.2495], ["H", 0.8333, 0.5, 0.2495], ["H", 0.0, 0.8333, 0.2495], ["H", 1.0, 0.3333, 0.2495], ["N", 0.4409, 0.5846, 0.758], ["O", 0.1374, 0.0337, 0.6659], ["La", 0.2153, 0.1304, 0.7573], ["O", 0.9006, 0.526, 0.8027], ["Si", 0.7871, 0.6952, 0.8651], ["Si", 0.6128, 0.4551, 0.9525], ["O", 0.0426, 0.5529, 0.9603], ["O", 0.6504, 0.0046, 0.7671], ["O", 0.6936, 0.3135, 0.7765], ["O", 0.7961, 0.9968, 0.6644], ["Si", 0.1382, 0.5544, 0.6591], ["Si", 0.3831, 0.0278, 0.8544], ["N", 0.871, 0.2565, 0.6766], ["Si", 0.0008, 0.1921, 0.9349], ["Si", 0.7378, 0.0867, 0.6815], ["O", 0.5399, 0.1508, 0.8449], ["Si", 0.8607, 0.4269, 0.7742], ["Si", 0.6866, 0.9777, 0.9476], ["N", 0.4451, 0.3316, 0.7703], ["Si", 0.6097, 0.4419, 0.8917], ["O", 0.2847, 0.0939, 0.8583], ["Si", 0.0221, 0.7071, 0.6347], ["Si", 0.4334, 0.6062, 0.637], ["N", 0.1617, 0.9007, 0.7774], ["Si", 0.5724, 0.7802, 0.8455], ["Si", 0.3778, 0.43, 0.7778], ["O", 0.0011, 0.2903, 0.7292], ["N", 0.9827, 0.0049, 0.6201], ["O", 0.6842, 0.3453, 0.8844], ["Si", 0.5368, 0.4958, 0.8361], ["Si", 0.3922, 0.3015, 0.6378], ["O", 0.2958, 0.151, 0.961], ["O", 0.1076, 0.4815, 0.6906], ["O", 0.5299, 0.2843, 0.6464], ["O", 0.8821, 0.0274, 0.7553], ["O", 0.3974, 0.677, 0.843], ["O", 0.1647, 0.5353, 0.748], ["Si", 0.5541, 0.9572, 0.8917], ["La", 0.8312, 0.8046, 0.9273], ["O", 0.1955, 0.8298, 0.9655], ["O", 0.2891, 0.5735, 0.6526], ["O", 0.7512, 0.3032, 0.6305], ["La", 0.4227, 0.9503, 0.7815], ["O", 0.5673, 0.6865, 0.6557], ["Si", 0.2036, 0.1765, 0.6845], ["O", 0.6792, 0.8335, 0.9601], ["O", 0.559, 0.5684, 0.7074], ["O", 0.71, 0.6208, 0.7514], ["N", 0.9065, 0.5319, 0.7471], ["O", 0.1374, 0.8789, 0.6237], ["N", 0.6453, 0.6713, 0.8447], ["O", 0.8434, 0.0475, 0.9323], ["O", 0.6335, 0.4351, 0.8225], ["O", 0.3032, 0.6527, 0.7938], ["O", 0.64, 0.3769, 0.7285], ["Si", 0.1654, 0.0562, 0.9418], ["Si", 0.7703, 0.5392, 0.7322], ["La", 0.8381, 0.0813, 0.7996], ["N", 0.4009, 0.4737, 0.8143], ["Si", 0.8375, 0.002, 0.632], ["O", 0.5468, 0.3934, 0.922], ["Si", 0.0191, 0.3129, 0.6964], ["O", 0.497, 0.4173, 0.867], ["La", 0.0885, 0.6789, 0.7182], ["O", 0.871, 0.1675, 0.6212], ["O", 0.139, 0.4703, 0.8278], ["O", 0.6498, 0.8102, 0.7334], ["O", 0.1037, 0.1369, 0.9207], ["O", 0.0399, 0.0472, 0.8045], ["O", 0.856, 0.6055, 0.849], ["Si", 0.1978, 0.6957, 0.9538], ["O", 0.112, 0.7853, 0.8789], ["O", 0.6983, 0.9038, 0.6157], ["Si", 0.9971, 0.3668, 0.8479], ["N", 0.1987, 0.3382, 0.7726], ["N", 0.0886, 0.6737, 0.6636], ["O", 0.6852, 0.1105, 0.8816], ["O", 0.3324, 0.3048, 0.668], ["La", 0.0724, 0.0599, 0.8608], ["O", 0.5821, 0.8424, 0.8765], ["Si", 0.7912, 0.4683, 0.8285], ["N", 0.8191, 0.3311, 0.84], ["Si", 0.5905, 0.1787, 0.6405], ["O", 0.7678, 0.6107, 0.9577], ["N", 0.6733, 0.0744, 0.9717], ["O", 0.4331, 0.6916, 0.61], ["Si", 0.308, 0.5572, 0.82], ["N", 0.8543, 0.6628, 0.6279], ["O", 0.0223, 0.9566, 0.9603], ["La", 0.1239, 0.7026, 0.8374], ["O", 0.8461, 0.6221, 0.7038], ["O", 0.0288, 0.8481, 0.8309], ["O", 0.6415, 0.9037, 0.8231], ["O", 0.7192, 0.0492, 0.7134], ["O", 0.0499, 0.2314, 0.9665], ["O", 0.4555, 0.1217, 0.7524], ["Si", 0.2317, 0.8593, 0.9017], ["N", 0.4432, 0.4604, 0.6229], ["Si", 0.0705, 0.9194, 0.8015], ["Si", 0.7287, 0.9721, 0.742], ["O", 0.1892, 0.9619, 0.9187], ["O", 0.4949, 0.4812, 0.9654], ["O", 0.984, 0.2162, 0.848], ["O", 0.0362, 0.4818, 0.8721], ["Si", 0.3251, 0.643, 0.7595], ["O", 0.9483, 0.341, 0.7777], ["O", 0.8778, 0.8564, 0.8757], ["O", 0.9895, 0.3107, 0.9184], ["O", 0.3321, 0.9131, 0.8299], ["Si", 0.5565, 0.2885, 0.7565], ["N", 0.7403, 0.6076, 0.8956], ["O", 0.3478, 0.784, 0.7456], ["O", 0.6531, 0.3438, 0.9646], ["O", 0.2033, 0.7195, 0.9201], ["N", 0.2801, 0.1608, 0.619], ["O", 0.089, 0.2265, 0.6851], ["Si", 0.1338, 0.0219, 0.6327], ["O", 0.0358, 0.4286, 0.6364], ["O", 0.5685, 0.9327, 0.9239], ["N", 0.3958, 0.9497, 0.8857], ["O", 0.077, 0.6499, 0.6085], ["O", 0.322, 0.6722, 0.9638], ["O", 0.5087, 0.0734, 0.616], ["La", 0.9412, 0.4798, 0.9136], ["Si", 0.8861, 0.2954, 0.6423], ["Si", 0.0834, 0.3694, 0.7575], ["O", 0.6077, 0.0926, 0.6662], ["Si", 0.6827, 0.2298, 0.8626], ["O", 0.2452, 0.1386, 0.7126], ["Si", 0.587, 0.6436, 0.7367], ["La", 0.6724, 0.5693, 0.6685]]}, "definitions": "The barrier for holes is the channel's valence edge less the insulator's, and that for electrons is the insulator's conduction edge less the channel's. By our own rule, the glass's valence edge passes over one filled level for every 20 anions, which in oxides usually puts it 0.2 to 0.7 eV under the highest, and with nitrogen can put it further. Its conduction edge passes over up to as many empty levels that are spread over fewer than ten atoms.", "run_times": ["r²SCAN and HSE06 on the channel's crystal (4 atoms): 11 s on 16 vCPUs (Intel Xeon).", "melt, quench and vibrations of the glass with PET-MAD, 6 runs (109 atoms): 843 to 1,256 s each on 4 vCPUs (Intel Xeon).", "r²SCAN relaxation of the glass in the DFT code, 6 runs (109 atoms): 175 to 300 s each on 16 vCPUs (AMD EPYC, Intel Xeon).", "levels of the glass in the DFT code, once with HSE06 and twice with dielectric-dependent PBE0, 6 runs (109 atoms): 195 to 388 s each on 16 vCPUs (AMD EPYC, Intel Xeon).", "melt and quench of the insulator on the channel with PET-MAD, 10 runs (299 atoms): 938 to 2,266 s each on 16 vCPUs (AMD EPYC, Intel Xeon).", "r²SCAN relaxation of the stack in the DFT code, 10 runs (389 atoms): 418 to 1,107 s each on 16 vCPUs (AMD EPYC, Intel Xeon)."]}